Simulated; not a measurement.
{"series": "Wet etching of GeH–Si at a corner of a ten-atom cage cut from silicon and capped with H, as on a (111) face, with Si elsewhere, with 3 further water molecules", "what_changes": "the etchant", "about": "These values are gathered from the members' own records, and the series may have further members that aren't given here. A pair of members is compared in the methods that have both. The methods disagree on it if two put it in opposite orders, each by more than any stated margin, and it's otherwise too close to tell if one is within that margin. Signs are counted likewise. A percentage is null where the mean size is within the margin. Agreement between methods doesn't show that they're right.", "quantities": [{"quantity": "the free-energy barrier at 25 °C, in kJ/mol, as the largest rise from the separate reactants, their complex or an intermediate", "methods_and_checks": ["Each cluster is a free molecule, whose name gives the bond that breaks after a dash, or as atoms 1 and 2 of its SMILES, and one step's rate isn't a film's etch rate. The functionals' values are def2-TZVPD single points by PySCF 2.15.1, in SMD water unless another continuum is named, on B3LYP-D4's structures, which a learned potential proposed, and with B3LYP-D4's vibrations. Any CCSD(T) is Psi4 1.11's DLPNO, with MP2's correction to the basis limit and ωB97M-V's solvation. The separate reactants are the cluster alone, and the etchant with its waters, each at 1 mol/L but for water, which is pure. Every method's barrier is along the path whose top is the lowest found by ωB97M-V, though it may start from a minimum beside that path, and every method's highest free energy is on that same path, which needn't be the lowest by the other methods. These calculations missed their check against measurements. ωB97M-V's barriers are 13 kJ/mol (17%) off on average for molecules in water, and order 49 of 53 clearly different pairs rightly, but its differences are about as far off as the measured ones are large. Against films' etch rates it's 27 kJ/mol (30%) off for Si, Ge and their compounds, and 44 (54%) too low for metals' oxides. It orders only 24 of 35 clear pairs of films rightly, and wrongly makes nitride faster than silica in dilute HF, and Ge slower than Si in H₂O₂.", {"for": ["H₂O₂, as an oxidant", "HO₂⁻, as an oxidant", "peracetic acid, as an oxidant"], "about": "In our oxidations by peroxides, ωB97M-V is on average 14 kJ/mol (about 12% of the barrier) above CCSD(T) at 100 highest saddles whose O–O is over 1.7 Å, by up to 49, but on average level with it at 292 shorter ones. So a barrier with a long O–O is probably too high, and its choice between two mechanisms with unlike O–O lengths is unreliable."}, {"for": ["H₂O₂, as an oxidant", "HO₂⁻, as an oxidant", "peracetic acid, as an oxidant"], "about": "The products' complex is the lowest oxidised form that was found, which may lie further steps beyond the last saddle."}], "members": [{"member": "water", "note": "Direct.", "ωB97M-V": 195.2, "PBE0-D3(BJ)": 190.4, "r²SCAN-D4": 190.5, "LC-ωPBE-D3(BJ)": 212.9, "ωB97M-V in C-PCM": 203.0}, {"member": "HF", "note": "Direct.", "ωB97M-V": 184.1, "PBE0-D3(BJ)": 186.2, "r²SCAN-D4": 184.9, "LC-ωPBE-D3(BJ)": 198.6, "ωB97M-V in C-PCM": 202.9}, {"member": "F⁻", "note": "Direct.", "ωB97M-V": 169.2, "PBE0-D3(BJ)": 177.6, "r²SCAN-D4": 171.1, "LC-ωPBE-D3(BJ)": 189.9, "ωB97M-V in C-PCM": 166.8}, {"member": "HF₂⁻", "note": "Direct.", "ωB97M-V": 178.5, "PBE0-D3(BJ)": 184.6, "r²SCAN-D4": 175.2, "LC-ωPBE-D3(BJ)": 198.7, "ωB97M-V in C-PCM": 181.2}, {"member": "H₂O₂, as an oxidant", "note": "Oxidation in several steps.", "ωB97M-V": 125.5, "PBE0-D3(BJ)": 108.7, "r²SCAN-D4": 80.6, "ωB97M-V in C-PCM": 137.3}, {"member": "HO₂⁻, as an oxidant", "note": "Oxidation in several steps.", "ωB97M-V": 56.8, "PBE0-D3(BJ)": 58.4, "r²SCAN-D4": 53.3, "LC-ωPBE-D3(BJ)": 95.1}, {"member": "peracetic acid, as an oxidant", "note": "Oxidation in several steps.", "ωB97M-V": 115.3, "PBE0-D3(BJ)": 99.9, "LC-ωPBE-D3(BJ)": 137.4, "ωB97M-V in C-PCM": 129.5}]}, {"quantity": "the path's highest free energy above the separate reactants at 25 °C, in kJ/mol", "methods_and_checks": ["Each cluster is a free molecule, whose name gives the bond that breaks after a dash, or as atoms 1 and 2 of its SMILES, and one step's rate isn't a film's etch rate. The functionals' values are def2-TZVPD single points by PySCF 2.15.1, in SMD water unless another continuum is named, on B3LYP-D4's structures, which a learned potential proposed, and with B3LYP-D4's vibrations. Any CCSD(T) is Psi4 1.11's DLPNO, with MP2's correction to the basis limit and ωB97M-V's solvation. The separate reactants are the cluster alone, and the etchant with its waters, each at 1 mol/L but for water, which is pure. Every method's barrier is along the path whose top is the lowest found by ωB97M-V, though it may start from a minimum beside that path, and every method's highest free energy is on that same path, which needn't be the lowest by the other methods. These calculations missed their check against measurements. ωB97M-V's barriers are 13 kJ/mol (17%) off on average for molecules in water, and order 49 of 53 clearly different pairs rightly, but its differences are about as far off as the measured ones are large. Against films' etch rates it's 27 kJ/mol (30%) off for Si, Ge and their compounds, and 44 (54%) too low for metals' oxides. It orders only 24 of 35 clear pairs of films rightly, and wrongly makes nitride faster than silica in dilute HF, and Ge slower than Si in H₂O₂.", {"for": ["H₂O₂, as an oxidant", "HO₂⁻, as an oxidant", "peracetic acid, as an oxidant"], "about": "In our oxidations by peroxides, ωB97M-V is on average 14 kJ/mol (about 12% of the barrier) above CCSD(T) at 100 highest saddles whose O–O is over 1.7 Å, by up to 49, but on average level with it at 292 shorter ones. So a barrier with a long O–O is probably too high, and its choice between two mechanisms with unlike O–O lengths is unreliable."}, {"for": ["H₂O₂, as an oxidant", "HO₂⁻, as an oxidant", "peracetic acid, as an oxidant"], "about": "The products' complex is the lowest oxidised form that was found, which may lie further steps beyond the last saddle."}], "members": [{"member": "water", "ωB97M-V": 195.2, "PBE0-D3(BJ)": 190.4, "r²SCAN-D4": 190.5, "LC-ωPBE-D3(BJ)": 212.9, "ωB97M-V in C-PCM": 203.0}, {"member": "HF", "ωB97M-V": 184.1, "PBE0-D3(BJ)": 186.2, "r²SCAN-D4": 184.9, "LC-ωPBE-D3(BJ)": 198.6, "ωB97M-V in C-PCM": 202.9}, {"member": "F⁻", "ωB97M-V": 169.2, "PBE0-D3(BJ)": 177.6, "r²SCAN-D4": 171.1, "LC-ωPBE-D3(BJ)": 189.9, "ωB97M-V in C-PCM": 166.8}, {"member": "HF₂⁻", "ωB97M-V": 178.5, "PBE0-D3(BJ)": 184.6, "r²SCAN-D4": 175.2, "LC-ωPBE-D3(BJ)": 198.7, "ωB97M-V in C-PCM": 181.2}, {"member": "H₂O₂, as an oxidant", "ωB97M-V": 125.5, "PBE0-D3(BJ)": 108.7, "r²SCAN-D4": 80.6, "ωB97M-V in C-PCM": 137.3}, {"member": "HO₂⁻, as an oxidant", "ωB97M-V": 56.8, "PBE0-D3(BJ)": 58.4, "r²SCAN-D4": 53.3, "LC-ωPBE-D3(BJ)": 95.1}, {"member": "peracetic acid, as an oxidant", "ωB97M-V": 115.3, "PBE0-D3(BJ)": 99.9, "LC-ωPBE-D3(BJ)": 137.4, "ωB97M-V in C-PCM": 129.5}]}, {"quantity": "the free energy of the whole reaction with the neutral reagent, between separate molecules with no explicit water at 25 °C, in kJ/mol", "methods_and_checks": ["Each cluster is a free molecule, whose name gives the bond that breaks after a dash, or as atoms 1 and 2 of its SMILES, and one step's rate isn't a film's etch rate. The functionals' values are def2-TZVPD single points by PySCF 2.15.1, in SMD water unless another continuum is named, on B3LYP-D4's structures, which a learned potential proposed, and with B3LYP-D4's vibrations. Any CCSD(T) is Psi4 1.11's DLPNO, with MP2's correction to the basis limit and ωB97M-V's solvation. The separate reactants are the cluster alone, and the etchant with its waters, each at 1 mol/L but for water, which is pure.", "Against eight measured equilibria, ωB97M-V's net reactions are 28 kJ/mol (109%) too favourable for the four in which HF replaces a borate's OH, and 6 (47%) off on average for the rest.", {"for": ["HF"], "about": "Against the NBS tables (Wagman et al., J. Phys. Chem. Ref. Data 11, Suppl. 2, 1982), ωB97M-V in SMD hydrates a lone HF 14 kJ/mol (43%) too weakly, and a water 4 kJ/mol (16%) too strongly, which by itself makes the side with HF too high."}], "members": [{"member": "water", "ωB97M-V": 40.4, "PBE0-D3(BJ)": 53.4, "r²SCAN-D4": 41.3, "LC-ωPBE-D3(BJ)": 52.6, "ωB97M-V in C-PCM": 42.7}, {"member": "HF", "ωB97M-V": 8.1, "PBE0-D3(BJ)": 24.4, "r²SCAN-D4": 9.6, "LC-ωPBE-D3(BJ)": 21.3, "ωB97M-V in C-PCM": 12.0}, {"member": "H₂O₂, as an oxidant", "ωB97M-V": -394.4, "PBE0-D3(BJ)": -373.7, "r²SCAN-D4": -386.4, "LC-ωPBE-D3(BJ)": -385.9, "ωB97M-V in C-PCM": -393.1}, {"member": "peracetic acid, as an oxidant", "ωB97M-V": -397.7, "PBE0-D3(BJ)": -374.7, "r²SCAN-D4": -380.3, "LC-ωPBE-D3(BJ)": -390.3, "ωB97M-V in C-PCM": -394.5}], "agreement": {"margin": 4.0, "all methods": {"on_each_member's_sign": {"agree": 4, "disagree": 0}, "on_each_pair's_order": {"agree": 5, "disagree": 1}}, "PBE0-D3(BJ) against ωB97M-V": {"on_each_member's_sign": {"agree": 4, "disagree": 0}, "on_each_pair's_order": {"agree": 5, "disagree": 0, "too_close_to_tell": 1}, "mean_difference": 18.2, "mean_absolute_difference_as_percent_of_the_mean_size": 8.7, "mean_absolute_difference_in_changes_between_members_as_percent_of_their_mean_size": 2.0}, "r²SCAN-D4 against ωB97M-V": {"on_each_member's_sign": {"agree": 4, "disagree": 0}, "on_each_pair's_order": {"agree": 5, "disagree": 0, "too_close_to_tell": 1}, "mean_difference": 6.95, "mean_absolute_difference_as_percent_of_the_mean_size": 3.3, "mean_absolute_difference_in_changes_between_members_as_percent_of_their_mean_size": 3.3}, "LC-ωPBE-D3(BJ) against ωB97M-V": {"on_each_member's_sign": {"agree": 4, "disagree": 0}, "on_each_pair's_order": {"agree": 5, "disagree": 0, "too_close_to_tell": 1}, "mean_difference": 10.3, "mean_absolute_difference_as_percent_of_the_mean_size": 4.9, "mean_absolute_difference_in_changes_between_members_as_percent_of_their_mean_size": 1.2}, "ωB97M-V in C-PCM against ωB97M-V": {"on_each_member's_sign": {"agree": 4, "disagree": 0}, "on_each_pair's_order": {"agree": 5, "disagree": 0, "too_close_to_tell": 1}, "mean_difference": 2.67, "mean_absolute_difference_as_percent_of_the_mean_size": 1.3, "mean_absolute_difference_in_changes_between_members_as_percent_of_their_mean_size": 0.5}}}]}